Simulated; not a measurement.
{"formula": "Nb2MoO8", "space_group": "P1", "property": "surface energy and band edges", "of": {"face": "(0 1 -1)", "terminations": ["half a plane of O, with O at 0.53 Å and Mo at 0.75 Å beneath it as cut", "half a plane of O, with O at 0.24 Å, NbO at 1.15 Å and O at 1.36 Å beneath it as cut"]}, "method": {"name": "r²SCAN on a slab", "program": "dft"}, "notes": ["The cut leaves half of one plane on each side, and a face that ends in a whole plane can have very different values.", "The cut breaks 4.8 Mo–O (1.89 to 2.28 Å) and 4.8 Nb–O (1.78 to 2.21 Å) bonds per nm², for the two new faces together.", "The slab's two sides differ, so its energy and stress are their means, and any pair of numbers is in the order of the terminations.", "The slab is bare and stoichiometric. A learned potential (PET-OMat) chose its cut.", "The remaining notes are on the crystal's structure and ground state.", "The gap in r²SCAN is typically 20 to 30% too narrow, by our tests."], "caution": "Some of these results are doubtful; see the notes after them.", "values": {"mean_surface_energy_J_per_m2": null, "ionisation_energy_eV": null, "electron_affinity_eV": null}, "structure": {"cell": {"a": 3.855, "b": 3.982, "c": 10.274, "alpha": 89.59, "beta": 79.19, "gamma": 89.85}, "sites": [["Nb", "1a", 0, 0, 0], ["Nb", "1a", 0.3686, 0.1323, 0.2625], ["Mo", "1a", 0.2764, 0.1532, 0.6317], ["O", "1a", 0.1059, 0.0658, 0.8135], ["O", "1a", 0.238, 0.5828, 0.6315], ["O", "1a", 0.2877, 0.0742, 0.4492], ["O", "1a", 0.3681, 0.5784, 0.2603], ["O", "1a", 0.4761, 0.0607, 0.0486], ["O", "1a", 0.7226, 0.0939, 0.6315], ["O", "1a", 0.8936, 0.072, 0.2135], ["O", "1a", 0.9983, 0.5542, 0.0014]], "relaxed_in": "r²SCAN", "starting_structure": "a calculated one from the Alexandria database", "slab": {"atoms": 110, "thickness_A": 18.5, "surface_cell": {"a": 7.71, "b": 11.04, "gamma": 80.0}}}, "ground_state": {"method": "r²SCAN", "program": "dft", "energy_above_hull_meV_per_atom": 14, "magnetic_order": "none"}, "notes_on_the_results": {"notes": ["As cut, the slab has an electric field inside, from a polar cut or from charge that passes between its sides, and it wasn't relaxed. Another termination of this face needn't have one. Such a field tilts a slab's levels, and makes its energy depend on its thickness. So its figures are unreliable, and none is given as a value."], "on_the_method": {"known_error": "None applies, since it gives no value."}}, "run_times": {"this_property": ["The learned potential PET-OMat, first guess at the structure, which DFT may not use (11 atoms): 11 s on 4 vCPUs (Intel Xeon).", "The learned potential PET-OMat, screening and relaxations of candidate slabs, 6 runs (at most 128 atoms): from 83 s (1 face) to 9.2 min (14 faces) on 16 vCPUs, summing to 23 min.", "r²SCAN single point, 21 runs: from 26 s (33 atoms, 36 k-points, cell with vacuum) to 7.2 min (110 atoms, 40 k-points, cell with vacuum) on 16 vCPUs (AMD EPYC), summing to 35 min.", "r²SCAN single point, 7 runs: from 10 s (11 atoms, 84 k-points) to 18 s (22 atoms, 42 k-points) on 4 vCPUs (AMD EPYC), summing to 96 s.", "r²SCAN single point with band energies, 2 runs (11 atoms, bands at 1 k-point): 9 s (50 k-points) and 10 s (60 k-points) on 4 vCPUs (AMD EPYC).", "HSE06 single point with band energies (11 atoms, 60 k-points, bands at 4 k-points): 25 s on 16 vCPUs (AMD EPYC).", "Together these used 15 vCPU-hours.", "These runs were for 8 cuts of its faces together."]}}